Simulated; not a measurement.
{"formula": "TaPd4Au3", "space_group": "C2/m", "property": "electric field gradients and quadrupole couplings", "method": {"name": "r²SCAN", "program": "our DFT code", "known_error": "These runs use's own PAW data, which differ from the ground state's."}, "notes": ["The gradients are for atoms at rest. Vzz is the tensor's principal value of largest size. A coupling is the size of eQVzz/h, for the isotope's tabulated quadrupole moment Q (Stone, IAEA, INDC(NDS)-0833, 2021). A site's number counts its element's sites in the structure's order.", "Spin–orbit coupling is left out, which can move the gradients at and beside Ta and Au. In our tests it moved some heavy elements' by next to nothing, and Bi's in Bi₂Se₃ by over half."], "caution": "Some of these results are doubtful; see the notes after them.", "structure": {"cell": {"a": 8.878, "b": 4.015, "c": 8.088, "beta": 117.51}, "sites": [["Ta", "2a", 0, 0, 0], ["Pd", "4i", 0.2437, 0, 0.3657], ["Pd", "4i", 0.2527, 0, 0.879], ["Au", "2c", 0, 0, 0.5], ["Au", "4i", 0.4986, 0, 0.7545]], "relaxed_in": "r²SCAN", "starting_structure": "a calculated one from the Alexandria database"}, "values": {"sites": {"Ta": {"Vzz_1e21_V_per_m2": 3.05, "asymmetry": 0.33, "isotope": "181Ta", "quadrupole_coupling_size_MHz": 233, "highest_NQR_line_MHz": 49.5}, "Pd1": {"Vzz_1e21_V_per_m2": 7.34, "asymmetry": 0.04, "isotope": "105Pd", "quadrupole_coupling_size_MHz": 117, "highest_NQR_line_MHz": 35.1}, "Pd2": {"Vzz_1e21_V_per_m2": 5.0, "asymmetry": 0.89, "isotope": "105Pd", "quadrupole_coupling_size_MHz": 79.8, "highest_NQR_line_MHz": 21.5}, "Au1": {"Vzz_1e21_V_per_m2": -5.38, "asymmetry": 0.48, "Vzz_axis": "at 29° to its shortest bond (to Pd)", "isotope": "197Au", "quadrupole_coupling_size_MHz": 71.2, "highest_NQR_line_MHz": 36.9}, "Au2": {"Vzz_1e21_V_per_m2": -10.3, "asymmetry": 0.03, "Vzz_axis": "at 45° to its shortest bond (to Pd)", "isotope": "197Au", "quadrupole_coupling_size_MHz": 136, "highest_NQR_line_MHz": 68.1}}}, "ground_state": {"method": "r²SCAN", "program": "our DFT code", "energy_above_hull_meV_per_atom": 9, "magnetic_order": "none"}, "notes_on_the_results": {"notes": ["By Löwdin's projections in our DFT code, Au1's d orbitals hold 9.74 electrons, and dxy + dx²−y² − (dxz + dyz)/2 − dz² is 0.00, with z along the axis of Vzz; Au2's d orbitals hold 9.63 electrons, and dxy + dx²−y² − (dxz + dyz)/2 − dz² is −0.06, with z along the axis of Vzz. These counts move charge from anions to cations, so they compare only between sites with like neighbours, and to about 0.03 electron. A positive imbalance makes Vzz more positive, but uneven p orbitals, which aren't counted, often outweigh it.", "The gradient at Pd1 and Pd2 is what is left of large parts that cancel. In our repeats of gradients over 0.3 × 10²¹ V/m² that passed our other checks, our DFT code's and VASP's sizes differed by over a quarter at 3 of 36 sites of Pd.", "The gradient at Au1 and Au2 is less sure than the known error says. Those of linear gold(I) were 11 to 38% too small, and those of square-planar gold(III) up to 1.9 mm/s off, most of all where the measured one is near zero.", "At Ta, Pd1 and Pd2, a coarser mesh of k-points may change the gradient by up to a quarter, or by 0.04 × 10²¹ V/m² where it is small.", "Where the asymmetry is near 1, Vzz's sign and axis say little."]}, "run_times": {"this_property": ["Our DFT code, r²SCAN single point with electric field gradients (8 atoms, 3,200 k-points): 66 s on 16 vCPUs (Intel Xeon).", "Our DFT code, r²SCAN single point with electric field gradients on a coarser k-mesh as a check (8 atoms, 1,728 k-points): 2.4 min on 4 vCPUs (Intel Xeon).", "Our DFT code, r²SCAN single point (8 atoms, 720 k-points): 19 s on 16 vCPUs (AMD EPYC).", "Together these used 32 vCPU-minutes."]}}